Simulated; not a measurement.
{"formula": "Sc2ZrAl6", "space_group": "P6/mmm", "property": "relaxed structure and formation energy", "method": {"name": "r²SCAN", "program": "dft", "known_error": "On alloys and other crystals with few anions or none in our tests, it missed measured formation enthalpies by 0.05 eV per atom and volumes by 1.5% on average. Its competing phases and elements may have used any of our builds. Put on one zero, their energies agreed within 0.13 meV per atom in nine of ten, but about one magnetic run in fifty ended in another state."}, "notes": ["A learned potential took the relaxation's first steps, and DFT finished it. No distortion of lower symmetry was looked for, except any that an order of spins or orbitals brings, so the crystal may be unstable against one.", "The hull is built from a list of measured and predicted phases of these elements, in the same method. Most of those were relaxed by a learned potential and then loosely by DFT, which in a few left the potential's cell as it was.", "In our tests the cohesive energies of 22 transition metals missed by 0.4 eV per atom on average, and a compound carries its elements' errors in proportion.", "The states at the Fermi level are averaged over about 0.1 eV.", "The formation energy is relative to hcp Sc (ferromagnetic in r²SCAN, unlike the real metal; the moments lower that metal by about 40 meV per Sc atom), ω-Zr (lower in r²SCAN than its usual form) and fcc Al.", "Our list of phases has no other structure of this formula, so none was compared."], "structure": {"cell": {"a": 7.693, "c": 3.179}, "sites": [["Sc", "2c", "1/3", "2/3", 0], ["Zr", "1a", 0, 0, 0], ["Al", "6k", 0.3336, 0, 0.5]], "relaxed_in": "r²SCAN", "before_relaxation": {"source": "a calculated one from the Alexandria database", "space_group": "P6/mmm", "cell": {"a": 7.733, "c": 3.17}, "sites": [["Sc", "2c", "1/3", "2/3", 0], ["Zr", "1a", 0, 0, 0], ["Al", "6k", 0.3344, 0, 0.5]]}}, "values": {"formation_energy_eV_per_atom": -0.506, "energy_above_hull_meV_per_atom": 51, "cohesive_energy_eV_per_atom": 4.43, "band_gap_eV": 0.0, "states_at_fermi_level_per_eV_per_atom": 0.3, "unenhanced_sommerfeld_coefficient_mJ_per_K2_per_mol_of_atoms": 0.72, "density_g_per_cm3": 3.5, "volume_Å3_per_atom": 18.11, "magnetic_order": "none", "dimensions_of_bonding": 3, "is_polar": false, "nearest_neighbours_Å": {"Al–Al": 2.56, "Sc–Al": 3.02, "Zr–Al": 3.02}, "neighbours": {"Sc": "12 Al at 3.02 Å and 2 Sc at 3.18 Å", "Zr": "12 Al at 3.02 Å and 2 Zr at 3.18 Å", "Al": "5 Al (1 at 2.56, 2 at 2.57 and 2 at 3.18 Å), 4 Sc at 3.02 Å and 2 Zr at 3.02 Å"}, "lowest_mixture_of_other_formulas": [{"formula": "Sc3ZrAl8", "space_group": "R3m", "share_of_atoms": 0.889, "formation_energy_eV_per_atom": -0.55, "structure_is_from": "Alexandria"}, {"formula": "ZrAl2", "space_group": "P6_3/mmc", "share_of_atoms": 0.111, "formation_energy_eV_per_atom": -0.607, "structure_is_from": "the Materials Project"}], "energy_above_that_mixture_meV_per_atom": 51}, "notes_on_the_results": {"notes": ["No lower state came from starting with parallel or opposed spins."]}, "run_times": {"relaxation_and_ground_state": ["The learned potential PET-MAD, first guess at the structure, which DFT may not use (9 atoms): 15 s on 4 vCPUs (AMD EPYC).", "r²SCAN single point, 10 runs: from 5 s (9 atoms, 275 k-points, light settings) to 22 s (18 atoms, 150 k-points, spin-polarised, light settings) on 4 vCPUs, summing to 98 s.", "r²SCAN single point, 2 runs (18 atoms, spin-polarised, light settings): 13 s (216 k-points) and 16 s (198 k-points) on 16 vCPUs (AMD EPYC).", "r²SCAN relaxation (9 atoms, 300 k-points, 6 steps): 12 s on 4 vCPUs (AMD EPYC).", "r²SCAN single point with band energies (9 atoms, 300 k-points, bands at 152 k-points): 6 s on 16 vCPUs (AMD EPYC).", "Together these used 18 vCPU-minutes."]}}